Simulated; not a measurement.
{"formula": "C27H26O5S", "space_group": "P1", "property": "electric field gradients and quadrupole couplings", "method": {"name": "r²SCAN+rVV10", "program": "dft", "known_error": "In our tests on 74 crystals, 83 quadrupole couplings of various elements lay typically 10% from the measured ones, and within 25% four times in five, though small ones can be far off."}, "notes": ["The gradients are for atoms at rest. Vzz is the tensor's principal value of largest size. A coupling is the size of eQVzz/h, for the isotope's tabulated quadrupole moment Q (Stone, IAEA, INDC(NDS)-0833, 2021). A site's number counts its element's sites in the structure's order.", "Our tests had no ²H. Where water or a CH₃, NH₃ or NH₄ group turns, a measured coupling is an average, and can be far smaller.", "The remaining notes are on the crystal's structure and ground state.", "In a crystal of molecules, the gap in r²SCAN+rVV10 was typically 35 to 45% narrower than by G₀W₀ in our tests."], "caution": "Some of these results are doubtful; see the notes after them.", "values": {"sites": {"C1": {"Vzz_1e21_V_per_m2": 2.44, "asymmetry": 0.5}, "C2": {"Vzz_1e21_V_per_m2": 3.53, "asymmetry": 0.1}, "C3": {"Vzz_1e21_V_per_m2": 3.69, "asymmetry": 0.26}, "C4": {"Vzz_1e21_V_per_m2": -3.78, "asymmetry": 0.78}, "C5": {"Vzz_1e21_V_per_m2": 3.0, "asymmetry": 0.14}, "C6": {"Vzz_1e21_V_per_m2": 3.81, "asymmetry": 0.33}, "C7": {"Vzz_1e21_V_per_m2": 3.07, "asymmetry": 0.08}, "C8": {"Vzz_1e21_V_per_m2": 3.23, "asymmetry": 0.23}, "C9": {"Vzz_1e21_V_per_m2": 2.4, "asymmetry": 0.57}, "C10": {"Vzz_1e21_V_per_m2": 2.85, "asymmetry": 0.2}, "C11": {"Vzz_1e21_V_per_m2": 2.99, "asymmetry": 0.09}, "C12": {"Vzz_1e21_V_per_m2": 2.57, "asymmetry": 0.23}, "C13": {"Vzz_1e21_V_per_m2": 2.86, "asymmetry": 0.12}, "C14": {"Vzz_1e21_V_per_m2": 2.66, "asymmetry": 0.14}, "C15": {"Vzz_1e21_V_per_m2": 2.99, "asymmetry": 0.15}, "C16": {"Vzz_1e21_V_per_m2": 2.83, "asymmetry": 0.24}, "C17": {"Vzz_1e21_V_per_m2": 2.89, "asymmetry": 0.21}, "C18": {"Vzz_1e21_V_per_m2": 2.9, "asymmetry": 0.2}, "C19": {"Vzz_1e21_V_per_m2": 3.2, "asymmetry": 0.02}, "C20": {"Vzz_1e21_V_per_m2": -2.4, "asymmetry": 0.17}, "C21": {"Vzz_1e21_V_per_m2": 3.89, "asymmetry": 0.28}, "C22": {"Vzz_1e21_V_per_m2": 2.98, "asymmetry": 0.95}, "C23": {"Vzz_1e21_V_per_m2": 3.07, "asymmetry": 0.12}, "C24": {"Vzz_1e21_V_per_m2": 3.81, "asymmetry": 0.09}, "C25": {"Vzz_1e21_V_per_m2": 2.96, "asymmetry": 0.11}, "C26": {"Vzz_1e21_V_per_m2": 3.79, "asymmetry": 0.95}, "C27": {"Vzz_1e21_V_per_m2": 0.76, "asymmetry": 0.23}, "H1": {"Vzz_1e21_V_per_m2": 2.74, "asymmetry": 0.03, "isotope": "2H", "quadrupole_coupling_size_MHz": 0.19, "highest_NQR_line_MHz": 0.143}, "H2": {"Vzz_1e21_V_per_m2": 2.49, "asymmetry": 0.04, "isotope": "2H", "quadrupole_coupling_size_MHz": 0.172, "highest_NQR_line_MHz": 0.131}, "H3": {"Vzz_1e21_V_per_m2": 2.89, "asymmetry": 0.06, "isotope": "2H", "quadrupole_coupling_size_MHz": 0.199, "highest_NQR_line_MHz": 0.152}, "H4": {"Vzz_1e21_V_per_m2": 2.54, "asymmetry": 0.06, "isotope": "2H", "quadrupole_coupling_size_MHz": 0.176, "highest_NQR_line_MHz": 0.134}, "H5": {"Vzz_1e21_V_per_m2": 2.89, "asymmetry": 0.05, "isotope": "2H", "quadrupole_coupling_size_MHz": 0.2, "highest_NQR_line_MHz": 0.152}, "H6": {"Vzz_1e21_V_per_m2": 2.86, "asymmetry": 0.08, "isotope": "2H", "quadrupole_coupling_size_MHz": 0.198, "highest_NQR_line_MHz": 0.152}, "H7": {"Vzz_1e21_V_per_m2": 2.85, "asymmetry": 0.07, "isotope": "2H", "quadrupole_coupling_size_MHz": 0.197, "highest_NQR_line_MHz": 0.151}, "H8": {"Vzz_1e21_V_per_m2": 2.83, "asymmetry": 0.07, "isotope": "2H", "quadrupole_coupling_size_MHz": 0.195, "highest_NQR_line_MHz": 0.15}, "H9": {"Vzz_1e21_V_per_m2": 2.88, "asymmetry": 0.06, "isotope": "2H", "quadrupole_coupling_size_MHz": 0.199, "highest_NQR_line_MHz": 0.152}, "H10": {"Vzz_1e21_V_per_m2": 2.65, "asymmetry": 0.05, "isotope": "2H", "quadrupole_coupling_size_MHz": 0.183, "highest_NQR_line_MHz": 0.14}, "H11": {"Vzz_1e21_V_per_m2": 2.93, "asymmetry": 0.06, "isotope": "2H", "quadrupole_coupling_size_MHz": 0.202, "highest_NQR_line_MHz": 0.155}, "H12": {"Vzz_1e21_V_per_m2": 2.9, "asymmetry": 0.07, "isotope": "2H", "quadrupole_coupling_size_MHz": 0.2, "highest_NQR_line_MHz": 0.153}, "H13": {"Vzz_1e21_V_per_m2": 2.55, "asymmetry": 0.06, "isotope": "2H", "quadrupole_coupling_size_MHz": 0.176, "highest_NQR_line_MHz": 0.135}, "H14": {"Vzz_1e21_V_per_m2": 2.88, "asymmetry": 0.05, "isotope": "2H", "quadrupole_coupling_size_MHz": 0.199, "highest_NQR_line_MHz": 0.152}, "H15": {"Vzz_1e21_V_per_m2": 2.67, "asymmetry": 0.05, "isotope": "2H", "quadrupole_coupling_size_MHz": 0.185, "highest_NQR_line_MHz": 0.141}, "H16": {"Vzz_1e21_V_per_m2": 2.91, "asymmetry": 0.07, "isotope": "2H", "quadrupole_coupling_size_MHz": 0.201, "highest_NQR_line_MHz": 0.154}, "H17": {"Vzz_1e21_V_per_m2": 2.72, "asymmetry": 0.07, "isotope": "2H", "quadrupole_coupling_size_MHz": 0.188, "highest_NQR_line_MHz": 0.144}, "H18": {"Vzz_1e21_V_per_m2": 2.88, "asymmetry": 0.06, "isotope": "2H", "quadrupole_coupling_size_MHz": 0.199, "highest_NQR_line_MHz": 0.152}, "H19": {"Vzz_1e21_V_per_m2": 2.85, "asymmetry": 0.07, "isotope": "2H", "quadrupole_coupling_size_MHz": 0.197, "highest_NQR_line_MHz": 0.151}, "H20": {"Vzz_1e21_V_per_m2": 2.84, "asymmetry": 0.07, "isotope": "2H", "quadrupole_coupling_size_MHz": 0.196, "highest_NQR_line_MHz": 0.15}, "H21": {"Vzz_1e21_V_per_m2": 2.51, "asymmetry": 0.01, "isotope": "2H", "quadrupole_coupling_size_MHz": 0.174, "highest_NQR_line_MHz": 0.131}, "H22": {"Vzz_1e21_V_per_m2": 2.87, "asymmetry": 0.06, "isotope": "2H", "quadrupole_coupling_size_MHz": 0.198, "highest_NQR_line_MHz": 0.152}, "H23": {"Vzz_1e21_V_per_m2": 2.48, "asymmetry": 0.05, "isotope": "2H", "quadrupole_coupling_size_MHz": 0.171, "highest_NQR_line_MHz": 0.131}, "H24": {"Vzz_1e21_V_per_m2": 2.78, "asymmetry": 0.03, "isotope": "2H", "quadrupole_coupling_size_MHz": 0.192, "highest_NQR_line_MHz": 0.146}, "H25": {"Vzz_1e21_V_per_m2": 2.43, "asymmetry": 0.02, "isotope": "2H", "quadrupole_coupling_size_MHz": 0.168, "highest_NQR_line_MHz": 0.127}, "H26": {"Vzz_1e21_V_per_m2": 2.84, "asymmetry": 0.04, "isotope": "2H", "quadrupole_coupling_size_MHz": 0.196, "highest_NQR_line_MHz": 0.149}, "O1": {"Vzz_1e21_V_per_m2": -18.0, "asymmetry": 0.89, "Vzz_axis": "at 90° to its shortest bond (to C)", "isotope": "17O", "quadrupole_coupling_size_MHz": 11.1, "highest_NQR_line_MHz": 3.0}, "O2": {"Vzz_1e21_V_per_m2": -18.5, "asymmetry": 0.91, "Vzz_axis": "at 89° to its shortest bond (to C)", "isotope": "17O", "quadrupole_coupling_size_MHz": 11.5, "highest_NQR_line_MHz": 3.08}, "O3": {"Vzz_1e21_V_per_m2": -17.5, "asymmetry": 0.99, "isotope": "17O", "quadrupole_coupling_size_MHz": 10.9, "highest_NQR_line_MHz": 2.87}, "O4": {"Vzz_1e21_V_per_m2": -18.9, "asymmetry": 0.95, "Vzz_axis": "at 90° to its shortest bond (to C)", "isotope": "17O", "quadrupole_coupling_size_MHz": 11.7, "highest_NQR_line_MHz": 3.12}, "O5": {"Vzz_1e21_V_per_m2": -17.9, "asymmetry": 0.96, "Vzz_axis": "at 90° to its shortest bond (to C)", "isotope": "17O", "quadrupole_coupling_size_MHz": 11.1, "highest_NQR_line_MHz": 2.95}, "S": {"Vzz_1e21_V_per_m2": -26.3, "asymmetry": 0.59, "isotope": "33S", "quadrupole_coupling_size_MHz": 44.1, "highest_NQR_line_MHz": 23.3}}}, "structure": {"cell": {"a": 4.585, "b": 11.165, "c": 11.859, "alpha": 115.06, "beta": 97.26, "gamma": 94.35}, "sites": [["C", "1a", 0, 0, 0], ["C", "1a", 0.0027, 0.6053, 0.6748], ["C", "1a", 0.0086, 0.8338, 0.6791], ["C", "1a", 0.0381, 0.3871, 0.6451], ["C", "1a", 0.1151, 0.238, 0.2205], ["C", "1a", 0.1742, 0.7438, 0.7243], ["C", "1a", 0.2003, 0.1053, 0.0091], ["C", "1a", 0.2236, 0.6633, 0.1106], ["C", "1a", 0.2445, 0.3027, 0.6757], ["C", "1a", 0.2572, 0.224, 0.1193], ["C", "1a", 0.3158, 0.1871, 0.5829], ["C", "1a", 0.3395, 0.5655, 0.139], ["C", "1a", 0.3671, 0.3435, 0.8022], ["C", "1a", 0.3572, 0.7959, 0.1814], ["C", "1a", 0.512, 0.1139, 0.6169], ["C", "1a", 0.5607, 0.2696, 0.8357], ["C", "1a", 0.5832, 0.5979, 0.2342], ["C", "1a", 0.5992, 0.8296, 0.2776], ["C", "1a", 0.635, 0.1546, 0.7429], ["C", "1a", 0.713, 0.7307, 0.3049], ["C", "1a", 0.7397, 0.4105, 0.4823], ["C", "1a", 0.8065, 0.7654, 0.5494], ["C", "1a", 0.8578, 0.014, 0.1007], ["C", "1a", 0.8877, 0.5538, 0.5341], ["C", "1a", 0.9162, 0.1327, 0.2115], ["C", "1a", 0.9404, 0.871, 0.8821], ["C", "1a", 0.9676, 0.6272, 0.005], ["H", "1a", 0.0441, 0.6388, 0.926], ["H", "1a", 0.073, 0.5595, 0.4852], ["H", "1a", 0.161, 0.3305, 0.3068], ["H", "1a", 0.1671, 0.9142, 0.6819], ["H", "1a", 0.2198, 0.1551, 0.4846], ["H", "1a", 0.2356, 0.4622, 0.0855], ["H", "1a", 0.3138, 0.0933, 0.9309], ["H", "1a", 0.2682, 0.8737, 0.1615], ["H", "1a", 0.3125, 0.4343, 0.8739], ["H", "1a", 0.3952, 0.7364, 0.6996], ["H", "1a", 0.418, 0.3047, 0.1273], ["H", "1a", 0.5695, 0.0249, 0.5439], ["H", "1a", 0.5391, 0.4067, 0.523], ["H", "1a", 0.6564, 0.3018, 0.9344], ["H", "1a", 0.621, 0.8212, 0.55], ["H", "1a", 0.6738, 0.5211, 0.2551], ["H", "1a", 0.6799, 0.3642, 0.3795], ["H", "1a", 0.7011, 0.9329, 0.3325], ["H", "1a", 0.7002, 0.9316, 0.0917], ["H", "1a", 0.7867, 0.0973, 0.7693], ["H", "1a", 0.7748, 0.7999, 0.8901], ["H", "1a", 0.8064, 0.1436, 0.2904], ["H", "1a", 0.8089, 0.6062, 0.7214], ["H", "1a", 0.7976, 0.692, 0.0349], ["H", "1a", 0.8393, 0.3913, 0.6896], ["H", "1a", 0.8642, 0.5242, 0.9707], ["O", "1a", 0.1939, 0.5195, 0.6959], ["O", "1a", 0.2087, 0.8174, 0.8582], ["O", "1a", 0.6751, 0.6344, 0.5184], ["O", "1a", 0.8273, 0.8897, 0.7732], ["O", "1a", 0.9469, 0.3353, 0.5134], ["S", "1a", 0.0159, 0.7754, 0.4303]], "relaxed_in": "r²SCAN+rVV10", "starting_structure": "a measured one from the Crystallography Open Database"}, "ground_state": {"method": "r²SCAN+rVV10", "program": "dft", "energy_above_hull_meV_per_atom": 208, "magnetic_order": "none"}, "notes_on_the_results": {"notes": ["By Löwdin's projections, O1's p orbital along the axis of Vzz holds 1.87 electrons, and the two across it 1.43 each on average; O2's p orbital along the axis of Vzz holds 1.88 electrons, and the two across it 1.42 each on average; O4's p orbital along the axis of Vzz holds 1.88 electrons, and the two across it 1.43 each on average. These counts move charge from anions to cations, so they compare only between sites with like neighbours, and to about 0.03 electron. In our tests such counts followed large changes of a gradient, but not always those of about 10%.", "Where the asymmetry is near 1, Vzz's sign and axis say little."]}, "run_times": {"this_property": ["r²SCAN+rVV10 single point with electric field gradients (59 atoms, 72 k-points): 37 s on 16 vCPUs (AMD EPYC).", "r²SCAN+rVV10 single point (59 atoms, 72 k-points): 59 s on 16 vCPUs (Intel Xeon).", "Together these used 26 vCPU-minutes."]}}